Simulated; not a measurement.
{"formula": "Fe3PdAs4", "space_group": "Pm", "property": "magnetocrystalline anisotropy and orbital moments", "method": {"name": "r²SCAN with spin–orbit coupling, in the projected form, by second variation, summed by tetrahedra, without the spins' canting", "program": "dft", "known_error": "On 20 ferromagnetic metals in our tests, given their measured structures and orders, it had the measured easy direction for 16 and the anisotropy constant within a factor of two for 10, but another order can reverse its sign. r²SCAN has no unique form for spins that can tilt. On 60 random magnets with small cells, in the DFT code but with smearing, older PAW data and coarser k-meshes, the spin–orbit part in its multicollinear form, which we trust less, differed from the projected form's by a median of 21%, and had the other sign for 6."}, "notes": ["The anisotropy is for 0 K, and includes the dipolar energy. We haven't tested the orbital moments against measurements.", "The remaining notes are on the crystal's structure and ground state.", "r²SCAN puts the magnetic metals Cr, Fe and Co too low in energy beside many of their compounds, so one that has been made can seem unstable, most of all where that element is among its competing phases.", "r²SCAN can give a metal moments that are too large, or that the real one lacks, and can choose the wrong order."], "values": {"anisotropy_constant_MJ_per_m3": 0.057, "anisotropy_energy_meV_per_magnetic_atom": 0.014, "easy_axis": "[0.35 0 1]", "hard_axis": "[1 0 −0.29]", "direction_is_clear_of_the_k_point_error": true, "spin_magnetisation_T": 0.19, "orbital_moments_μB": {"spins along [0.35 0 1]": {"Fe1": 0.053, "Fe2": 0.057, "Fe3": 0.047}, "spins along b": {"Fe1": 0.051, "Fe2": 0.056, "Fe3": 0.041}}}, "structure": {"cell": {"a": 5.619, "b": 3.44, "c": 6.204, "beta": 90.07}, "sites": [["Fe", "1a", 0, 0, 0], ["Fe", "1a", 0.4985, 0, 0.9095], ["Fe", "1b", 0.5086, 0.5, 0.5023], ["Pd", "1b", 0.0109, 0.5, 0.4126], ["As", "1a", 0.3161, 0, 0.2773], ["As", "1a", 0.7848, 0, 0.6392], ["As", "1b", 0.2181, 0.5, 0.7903], ["As", "1b", 0.7075, 0.5, 0.1236]], "relaxed_in": "r²SCAN", "starting_structure": "a guess, made by putting other elements into another crystal's structure, and relaxing or resizing it with learned potentials"}, "ground_state": {"method": "r²SCAN", "program": "dft", "energy_above_hull_meV_per_atom": 59, "magnetic_order": "ferrimagnetic"}, "notes_on_the_results": {"notes": ["In the calculated order, spins are opposed in all of the Fe1–Fe2 pairs at 2.86 Å and in all at 2.87 Å. An element's sites are numbered as they come in the structure. The real crystal's pattern can be another.", "Spin–orbit coupling is added to the collinear state by second variation. In r²SCAN the spin moments within atomic spheres are Fe1 2.36, Fe2 −2.28, Fe3 2.04, As4 −0.04 μB.", "The easiest direction is [0.35 0 1]. Spins along b cost 0.0143 meV per magnetic atom more, and along [1 0 −0.29], the hardest, 0.1463. The barrier between the first two is K = 0.057 MJ/m³, to within about 0.028 from the k-points and how they are summed.", "In meV per magnetic atom, the energy along b less that along [0.35 0 1] is made of +0.0312 from spin–orbit coupling in second variation with smearing, +0.0004 from removing the smearing and −0.0172 from the dipolar fields between the atoms (without a sample's shape). Half the change in each element's spin–orbit energy is Fe −0.0021, Pd −0.0357, As +0.0707. That splits what two elements cause together equally between them, and would add up to the first part if second order were exact.", "Orbital moments are means over a site's atoms, projected on orthogonalised (Löwdin) atomic orbitals, in second variation, and positive where parallel to the atom's spin.", "The anisotropy field 2|K|/M would be 0.77 T and the hardness 1.44, but no field, magnetic hardness or energy product is given as a value where μ₀M is under 0.2 T.", "The dipolar part is summed over the spin density of the run without spin–orbit coupling. It leaves out each atom's field on itself, taking an atom to be all the points that lie nearest to it. With touching spheres as the atoms, it would be −0.0179 meV per magnetic atom, in place of −0.0172.", "In its projected form, r²SCAN sees the spin density only along the direction that is being tested, so a tilt of the spins away from that direction has no exchange field. Symmetry lets the spins cant when they lie along some of these directions. The projected form leaves out the energy of that canting, which can exceed the whole anisotropy, and reverse its sign.", "The finest k-mesh has 10,206 points. The directions' energies are summed on it by tetrahedra, which have no smearing but converge more slowly with the k-mesh. The density, the spin and orbital moments and the elements' shares have a Gaussian smearing of 0.1 eV. The PAW data and the cutoff, of 561 eV, are the defaults of the DFT code."]}, "run_times": {"this_property": ["r²SCAN single point (8 atoms, 378 k-points, spin-polarised): 71 s on 8 vCPUs (Intel Xeon).", "NumPy and SciPy, dipolar sum over the spin density: 4 s on 8 vCPUs (Intel Xeon).", "r²SCAN single point with force-theorem magnetic anisotropy, continued from the converged state, 2 runs (8 atoms, 378 k-points, spin-polarised): 27 min (10,206-point k-mesh for the non-self-consistent bands) and 38 min (3,024-point k-mesh for the non-self-consistent bands) on 8 vCPUs (Intel Xeon).", "Together these used 8.9 vCPU-hours."]}}